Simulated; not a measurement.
{"material": "amorphous SiO₂/largely crystalline HfO₂ with an oxide layer of 75% B and 25% Pm", "family": "dipole layers between amorphous silica and largely crystalline hafnia", "design": {"dopant": "B", "codopant": "Pm", "share": 25}, "added_cations_1e14_per_cm2": {"B": 5.44, "Pm": 1.81}, "method": "Learned potentials made this structure. NEP89 quenched the two films, and PET-MAD relaxed them, and then, with every mass set to 25 u, melted the middle of the stack at 5000 K, held it at 3200 K for 4.5 ps, cooled it to 1400 K in 9 ps and then to 100 K, and relaxed it. r²SCAN in our DFT code at 500 eV (PAW, Γ point, dipole correction) then relaxed it for up to 12 steps, towards 0.12 eV/Å. Atoms tagged 0 stayed where the potentials put them, and those tagged 2 moved as one body. The undoped stacks' and crystalline oxides' values were calculated beforehand in our DFT code, with the same PAW files. A threshold shift is the vacuum step of a blank, which is the same stack with a layer of HfO₂, less this stack's. The learned potential is poor for open 4f shells, so it melted La in place of Pm, and only the DFT relaxation tells the two apart. There Pm is trivalent, with its 4f electrons held in the core, so their levels are left out of the gap.", "check_against_measurements": "This method missed its check: for six elements, differences between mean shifts were 0.32 V off, where 0.25 was allowed and predicting no change gives 0.44. That supports a large change's direction, and not its size. The other quantities are unchecked. No measured shift was compared for B. No measured shift was compared for Pm.", "limits": "There is no silicon channel, gate metal or fixed charge, and the layer was put at the interface by hand. The potentials have no explicit long-range electrostatics. PET-MAD's energies favour large dipoles more than r²SCAN's do, so it probably exaggerates differences between layers. The slab's free faces can set its gap. The melt's height is fixed by an assumed volume for each oxide, which the added thickness mostly repeats.", "note": "This is one small glass. Its step scatters from glass to glass by 0.6 to 1.2 V, depending on the layer, so only the mean of many is a prediction. A state's shares are as our DFT code divides it among the atoms, and another division would give other shares.", "caution": "Some of these results are doubtful; see the notes after them.", "zero_of_the_shifts": "The blank only adds HfO₂ to HfO₂, which should shift nothing, yet its vacuum step lies 0.26 ± 0.05 V from that of the stack with no layer, for an unknown cause. So the zero of these shifts is unsure by about that much, and those from the blank were mostly more negative than the measured ones.", "threshold_shift_of_all_cells_V": {"mean": -0.311, "standard_error": 0.077, "cells": 128, "mean_from_the_stack_with_no_layer": -0.047}, "r2SCAN": {"vacuum_step_hafnia_less_silica_eV": -1.22, "slab_gap_eV": 4.287, "highest_filled_state_shares": {"O": 0.94, "Si": 0.0, "Hf": 0.04, "B": 0.01, "Pm": 0.0}, "lowest_empty_state_shares": {"O": 0.47, "Si": 0.02, "Hf": 0.33, "B": 0.03, "Pm": 0.16}, "threshold_shift_V": -0.638, "largest_force_left_eV_per_angstrom": 0.103, "dopants": {"B": {"effective_coordination_number": 2.95, "oxygen_bond_angstrom": 1.373, "share_of_its_oxygens_on_Si": 0.41, "share_of_its_oxygens_on_Hf": 0.53}, "Pm": {"effective_coordination_number": 5.45, "oxygen_bond_angstrom": 2.334, "share_of_its_oxygens_on_Si": 0.09, "share_of_its_oxygens_on_Hf": 0.91}}, "Si_O_Si_bridges": 40, "oxygens_on_one_Si": 18, "O_O_bonds": 0}, "structure_from_the_learned_potentials": {"cell_angstrom": [10.5, 10.5, 29.0], "elements": "O O Si O Si O O O O O Si Si O O O O O O O Si O O Si O O O O O Si O O O O Si O Si O Si O O Si O O O Si O O O Si O Si Si Si Si Si O O O O O O O O O Si Si Si Si O Si O Si Hf O O O Hf Hf O O O O O O Hf Hf O O O O O O O O O O O O O O O Hf Hf O O Hf Hf O O Hf Hf O O O Hf O O Hf Hf Hf O Hf O O O O O Hf O O Hf Hf O Hf O O O O Hf Hf O O Hf Hf B Pm O O B O O O O O B Pm B O O B O O O B", "tags": "00010011011110000011101100110101000001010110010010111111110011111000000011221221212122212111122122222211211112222122112211212112221121111212111211111111111111111111", "positions_angstrom": [[3.497, 2.172, 6.383], [4.709, 10.22, 8.71], [0.591, 2.062, 8.745], [7.373, 2.535, 9.331], [2.102, 1.363, 6.393], [1.678, 7.81, 5.286], [3.275, 4.145, 14.515], [5.21, 5.328, 13.151], [9.574, 1.588, 8.402], [8.52, 0.596, 10.728], [7.166, 4.044, 9.779], [9.666, 5.084, 11.416], [6.233, 4.352, 11.037], [1.025, 2.388, 5.728], [9.637, 4.157, 6.476], [4.038, 8.484, 5.938], [7.383, 0.137, 8.352], [5.687, 0.768, 6.543], [4.332, 8.702, 10.803], [5.676, 5.725, 11.697], [10.267, 6.279, 10.525], [10.448, 8.305, 9.018], [4.473, 1.032, 9.662], [8.625, 4.441, 10.4], [1.365, 6.654, 7.666], [8.922, 6.267, 8.097], [8.105, 7.744, 10.09], [2.28, 7.588, 9.912], [2.509, 8.99, 6.044], [9.286, 0.602, 13.368], [2.26, 10.498, 5.518], [2.666, 2.863, 12.221], [4.19, 7.248, 8.314], [8.236, 1.189, 9.22], [9.948, 6.637, 5.751], [6.011, 10.142, 7.685], [7.526, 5.428, 6.056], [3.891, 7.415, 9.9], [5.747, 3.474, 6.458], [4.316, 10.285, 12.852], [4.978, 2.168, 6.998], [6.755, 6.971, 11.839], [0.898, 1.126, 16.571], [4.911, 2.234, 8.641], [9.001, 5.64, 6.605], [5.482, 1.165, 10.903], [5.216, 6.1, 6.418], [1.629, 1.094, 7.942], [0.867, 0.855, 18.366], [0.963, 3.523, 8.105], [3.659, 8.938, 12.271], [9.414, 7.123, 9.384], [5.381, 0.969, 12.512], [3.407, 2.765, 13.701], [8.258, 0.06, 12.259], [4.471, 6.138, 10.673], [3.888, 7.636, 13.149], [0.89, 9.745, 14.309], [6.573, 4.87, 8.511], [2.074, 9.091, 7.596], [6.851, 0.512, 12.899], [3.01, 0.991, 10.347], [1.23, 0.742, 12.427], [1.937, 2.092, 18.841], [1.942, 1.714, 11.357], [6.244, 4.941, 6.904], [4.938, 7.596, 6.946], [1.471, 7.997, 8.591], [6.199, 8.6, 7.218], [1.042, 6.544, 6.067], [1.518, 5.007, 5.783], [0.704, 3.779, 6.503], [10.01, 8.89, 19.622], [4.53, 10.335, 20.108], [6.286, 6.421, 21.899], [9.786, 3.898, 21.71], [6.287, 4.106, 19.466], [8.036, 5.306, 22.192], [8.031, 9.185, 23.645], [8.072, 10.243, 20.075], [6.286, 3.897, 21.708], [8.142, 5.029, 20.076], [2.785, 6.42, 21.901], [1.009, 10.462, 20.044], [4.535, 5.307, 22.191], [1.034, 0.058, 22.177], [8.039, 6.746, 23.712], [4.072, 9.412, 15.786], [9.785, 1.178, 21.891], [4.616, 2.592, 19.317], [4.874, 7.167, 15.678], [4.249, 1.71, 17.072], [9.738, 4.646, 17.785], [4.533, 9.186, 23.649], [4.536, 6.745, 23.714], [1.224, 7.887, 19.48], [6.283, 9.149, 21.696], [4.534, 3.932, 23.66], [9.786, 6.424, 21.89], [4.533, 1.49, 23.706], [9.786, 9.152, 21.694], [6.286, 7.896, 23.282], [0.898, 5.132, 16.494], [6.569, 10.314, 17.981], [2.785, 9.147, 21.695], [3.81, 6.098, 14.321], [9.668, 3.715, 19.596], [7.682, 2.666, 19.166], [9.319, 5.726, 12.97], [1.034, 5.306, 22.19], [9.786, 7.894, 23.276], [1.036, 3.932, 23.662], [1.035, 1.49, 23.708], [4.446, 5.09, 20.002], [2.785, 7.895, 23.282], [2.784, 1.173, 21.89], [8.462, 7.792, 18.981], [2.723, 3.684, 19.567], [9.785, 2.64, 23.289], [6.285, 2.639, 23.288], [4.933, 2.284, 13.319], [8.214, 0.942, 18.264], [8.034, 3.932, 23.664], [8.795, 9.202, 15.398], [2.784, 3.896, 21.706], [2.229, 10.199, 17.972], [6.606, 5.776, 18.228], [4.534, 0.057, 22.176], [1.03, 6.745, 23.712], [6.285, 1.173, 21.893], [9.788, 0.49, 15.307], [2.789, 9.14, 19.569], [8.035, 1.49, 23.71], [2.988, 0.545, 16.212], [2.423, 4.75, 17.776], [0.961, 4.624, 20.077], [2.744, 1.582, 14.562], [1.034, 9.185, 23.648], [8.456, 6.321, 17.72], [8.035, 0.06, 22.176], [7.818, 7.171, 15.998], [1.936, 6.388, 15.211], [6.116, 9.3, 19.533], [2.785, 2.639, 23.286], [5.103, 8.567, 15.605], [4.383, 6.128, 17.763], [0.787, 2.193, 10.33], [4.495, 8.083, 18.98], [7.662, 7.881, 11.385], [10.352, 6.8, 16.69], [8.187, 8.882, 12.193], [8.493, 1.428, 16.355], [0.035, 3.989, 12.311], [2.032, 9.066, 12.344], [7.618, 8.466, 15.622], [10.37, 7.553, 14.539], [4.755, 2.619, 17.925], [10.052, 1.872, 18.875], [5.417, 3.754, 17.54], [10.138, 4.637, 13.481], [10.008, 10.142, 18.036], [6.391, 9.016, 15.396], [10.457, 4.503, 14.759], [1.387, 10.054, 13.057]]}, "structure_after_r2SCAN": {"cell_angstrom": [10.5, 10.5, 29.0], "elements": "O O Si O Si O O O O O Si Si O O O O O O O Si O O Si O O O O O Si O O O O Si O Si O Si O O Si O O O Si O O O Si O Si Si Si Si Si O O O O O O O O O Si Si Si Si O Si O Si Hf O O O Hf Hf O O O O O O Hf Hf O O O O O O O O O O O O O O O Hf Hf O O Hf Hf O O Hf Hf O O O Hf O O Hf Hf Hf O Hf O O O O O Hf O O Hf Hf O Hf O O O O Hf Hf O O Hf Hf B Pm O O B O O O O O B Pm B O O B O O O B", "tags": "00010011011110000011101100110101000001010110010010111111110011111000000011221221212122212111122122222211211112222122112211212112221121111212111211111111111111111111", "positions_angstrom": [[3.497, 2.172, 6.383], [4.709, 10.22, 8.71], [0.591, 2.062, 8.745], [7.39, 2.538, 9.33], [2.102, 1.363, 6.393], [1.678, 7.81, 5.286], [3.224, 4.046, 14.56], [5.112, 5.234, 13.104], [9.574, 1.588, 8.402], [8.51, 0.561, 10.706], [7.133, 4.032, 9.778], [9.676, 5.073, 11.38], [6.152, 4.263, 11.01], [1.025, 2.388, 5.728], [9.637, 4.157, 6.476], [4.038, 8.484, 5.938], [7.383, 0.137, 8.352], [5.687, 0.768, 6.543], [4.405, 8.636, 10.778], [5.608, 5.642, 11.663], [10.292, 6.259, 10.498], [10.448, 8.305, 9.018], [4.47, 1.032, 9.662], [8.552, 4.505, 10.424], [1.365, 6.654, 7.666], [8.922, 6.267, 8.097], [8.084, 7.682, 10.072], [2.282, 7.58, 9.904], [2.509, 8.99, 6.044], [9.3, 0.454, 13.298], [2.26, 10.498, 5.518], [2.626, 2.821, 12.247], [4.19, 7.248, 8.314], [8.236, 1.189, 9.22], [9.948, 6.637, 5.751], [6.011, 10.142, 7.685], [7.526, 5.428, 6.056], [3.884, 7.376, 9.89], [5.747, 3.474, 6.458], [4.346, 10.235, 12.825], [4.978, 2.168, 6.998], [6.714, 6.861, 11.795], [0.837, 0.848, 16.436], [4.911, 2.234, 8.641], [9.001, 5.64, 6.605], [5.48, 1.157, 10.901], [5.216, 6.1, 6.418], [1.629, 1.094, 7.942], [0.806, 0.499, 18.204], [0.963, 3.523, 8.105], [3.69, 8.901, 12.22], [9.419, 7.116, 9.376], [5.381, 0.949, 12.509], [3.37, 2.676, 13.721], [8.218, -0.004, 12.217], [4.403, 6.066, 10.649], [3.857, 7.601, 13.12], [0.852, 9.5, 14.15], [6.573, 4.87, 8.511], [2.074, 9.091, 7.596], [6.864, 0.54, 12.894], [3.011, 0.98, 10.35], [1.202, 0.674, 12.404], [1.887, 1.748, 18.644], [1.923, 1.671, 11.361], [6.244, 4.941, 6.904], [4.938, 7.596, 6.946], [1.471, 7.997, 8.591], [6.199, 8.6, 7.218], [1.042, 6.544, 6.067], [1.518, 5.007, 5.783], [0.704, 3.779, 6.503], [9.924, 8.524, 19.389], [4.468, 9.895, 19.875], [6.22, 6.006, 21.673], [9.72, 3.482, 21.484], [6.237, 3.729, 19.275], [7.969, 4.89, 21.966], [7.965, 8.769, 23.419], [8.011, 9.845, 19.857], [6.22, 3.481, 21.482], [8.087, 4.651, 19.859], [2.719, 6.005, 21.675], [0.929, 10.088, 19.815], [4.469, 4.891, 21.965], [0.968, -0.357, 21.951], [7.972, 6.33, 23.486], [4.015, 9.174, 15.58], [9.718, 0.762, 21.665], [4.57, 2.214, 19.186], [4.757, 6.923, 15.652], [4.276, 1.262, 16.966], [9.715, 4.324, 17.568], [4.467, 8.77, 23.423], [4.469, 6.33, 23.488], [1.129, 7.518, 19.278], [6.216, 8.733, 21.47], [4.467, 3.516, 23.434], [9.719, 6.008, 21.664], [4.467, 1.074, 23.48], [9.719, 8.736, 21.468], [6.22, 7.48, 23.056], [0.862, 4.902, 16.344], [6.52, 9.886, 17.767], [2.719, 8.731, 21.469], [3.685, 6.01, 14.218], [9.612, 3.356, 19.371], [7.612, 2.296, 18.953], [9.442, 5.69, 12.97], [0.968, 4.89, 21.964], [9.719, 7.478, 23.05], [0.97, 3.517, 23.436], [0.968, 1.074, 23.482], [4.391, 4.734, 19.779], [2.719, 7.479, 23.056], [2.718, 0.757, 21.664], [8.365, 7.416, 18.774], [2.667, 3.35, 19.355], [9.719, 2.224, 23.063], [6.218, 2.223, 23.062], [4.902, 2.241, 13.333], [8.127, 0.567, 18.083], [7.968, 3.516, 23.438], [8.717, 8.941, 15.228], [2.717, 3.481, 21.48], [2.148, 9.826, 17.764], [6.573, 5.371, 17.992], [4.467, -0.359, 21.95], [0.964, 6.329, 23.486], [6.218, 0.758, 21.667], [9.732, 0.234, 15.228], [2.731, 8.722, 19.33], [7.968, 1.074, 23.484], [2.922, 0.26, 16.069], [2.399, 4.493, 17.594], [0.898, 4.254, 19.859], [2.704, 1.466, 14.532], [0.967, 8.769, 23.422], [8.395, 5.97, 17.489], [7.968, -0.356, 21.95], [7.788, 6.873, 15.78], [1.772, 6.237, 14.994], [6.053, 8.861, 19.301], [2.719, 2.223, 23.06], [5.035, 8.311, 15.474], [4.403, 5.677, 17.581], [0.787, 2.172, 10.326], [4.414, 7.66, 18.708], [7.586, 7.812, 11.344], [10.298, 6.557, 16.592], [8.048, 8.835, 12.144], [8.402, 1.161, 16.212], [-0.004, 3.892, 12.198], [2.075, 9.054, 12.165], [7.561, 8.176, 15.428], [10.321, 7.385, 14.504], [4.699, 2.224, 17.797], [9.98, 1.493, 18.72], [5.278, 3.396, 17.377], [10.159, 4.483, 13.408], [9.924, 9.786, 17.79], [6.324, 8.708, 15.205], [10.418, 4.189, 14.665], [1.36, 9.936, 12.936]]}, "notes_on_the_results": {"known_limit": "Where our DFT code holds a lanthanide's 4f shell in the core, it uses pslibrary's PAW files with an added f projector. That projector was set by agreement with VASP, so a repeat in VASP isn't wholly independent. "}, "run_times": ["melt and quench of 2 cells with the learned potential PET-MAD, 64 runs (164 atoms): 3,337 to 7,454 s each on 4 vCPUs (AMD EPYC).", "r²SCAN relaxation in our DFT code, 128 runs (164 atoms): 127 to 736 s each on 16 vCPUs (AMD EPYC, Intel Xeon).", "HSE06 single point in our DFT code, 4 runs (164 atoms): 388 to 731 s each on 16 vCPUs (AMD EPYC, Intel Xeon)."]}